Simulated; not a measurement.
{"formula": "YScPt2Ga4", "space_group": "Amm2", "property": "plasma frequency and Fermi velocity", "method": {"name": "r²SCAN", "program": "The DFT code and BoltzTraP2 26.3.1", "known_error": "In our tests on 28 metals, its plasma frequencies missed the measured ones by 13% in the median and were mostly too high, most of all in the magnets Fe and FeSn, at 1.7 and 2.6 times the measured."}, "notes": ["BoltzTraP2 interpolated the bands from 240 irreducible k-points. The sums over the Fermi surface are at 300 K, without spin–orbit coupling. The plasma frequency is Drude's, unscreened. All electrons are taken to have one mean free path λ, which isn't calculated. Correlations that make electrons heavier are left out."], "structure": {"cell": {"a": 6.584, "b": 4.303, "c": 9.94}, "sites": [["Y", "2a", 0, 0, 0], ["Sc", "2b", 0.5, 0, 0.1705], ["Pt", "2a", 0, 0, 0.2878], ["Pt", "2b", 0.5, 0, 0.8823], ["Ga", "4c", 0.2037, 0, 0.7122], ["Ga", "4c", 0.3052, 0, 0.4529]], "relaxed_in": "r²SCAN", "starting_structure": "a calculated one from the Open Quantum Materials Database"}, "values": {"plasma_frequency_eV": 4.23, "rms_fermi_velocity_1e5_m_per_s": 5.84, "resistivity_times_mean_free_path_1e-16_ohm_m2": 17.0, "lowest_plasma_frequency_eV": 3.57, "highest_plasma_frequency_eV": 4.97, "resistivity_times_mean_free_path_along_best_axis_1e-16_ohm_m2": 12.2, "resistivity_times_mean_free_path_along_worst_axis_1e-16_ohm_m2": 23.3}, "ground_state": {"method": "r²SCAN", "program": "dft", "energy_above_hull_meV_per_atom": 7, "magnetic_order": "none"}, "notes_on_the_results": {"notes": ["The plasma frequency is 4.97 eV along b, 4.03 along c and 3.57 along a, with a root mean square of 4.23. On their own k-mesh, these sums have 0.35 states per eV and atom at the Fermi level.", "The resistivity times λ is 12.2 × 10⁻¹⁶ Ω m² along b, 19.2 along c and 23.3 along a, with a harmonic mean of 17.0."]}, "run_times": {"this_property": ["r²SCAN single point with band energies (8 atoms, 288 k-points, bands at 108 k-points): 38 s on 4 vCPUs (AMD EPYC).", "r²SCAN single point with band energies, 2 runs (8 atoms, 288 k-points): 15 s (bands at 240 k-points) and 21 s (bands at 320 k-points) on 16 vCPUs (AMD EPYC).", "BoltzTraP2, band interpolation and Boltzmann transport, 2 runs (8 atoms): 9 s (4 bands, 108 irreducible k-points) and 9 s (5 bands, 240 irreducible k-points) on 4 vCPUs (AMD EPYC).", "Together these used 13 vCPU-minutes."]}}